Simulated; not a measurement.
{"formula": "K4ZnAs2", "space_group": "R-3m", "property": "point defect", "of": {"defect": "K on Zn's site"}, "method": {"name": "HSE06 supercell at one k-point, with the atoms held where r²SCAN+rVV10 left them after a search in PBEsol, and corrected for its size", "program": "VASP 6.6.1, with our DFT code for the band gap and the permittivities, and pydefect 0.10.1 for the correction"}, "notes": ["Charges from +3 to −1 were calculated, in a supercell of 56 atoms whose images lie 11.4 Å apart. There, at one mean-value k-point, away from Γ, VASP relaxed 17 defect structures with PBEsol, and then, with r²SCAN+rVV10, the best at each charge that the defect held. A relaxation stops, often at its first step in the second functional, once it is predicted to gain under 4 meV more in the first or 8 meV in the second, and that gain is counted. One that runs out of steps may have up to 50 meV left. The size correction (after Kumagai and Oba) uses a static permittivity of 6.4 to 10.3 by axis.", "The remaining notes are on the crystal's structure and ground state.", "The gap in r²SCAN+rVV10 is typically 20 to 30% too narrow, by our tests."], "caution": "Some of these results are doubtful; see the notes after them.", "values": {"host_band_gap_eV": 1.43, "stable_charges": [2, 1, 0], "transition_levels": [{"charges": "+2/+1", "above_valence_band_eV": 0.52, "below_conduction_band_eV": 0.91}, {"charges": "+1/0", "above_valence_band_eV": 1.27, "below_conduction_band_eV": 0.16}]}, "structure": {"cell": {"a": 5.69, "c": 26.706}, "sites": [["K", "6c", 0, 0, 0.2085], ["K", "6c", 0, 0, 0.3829], ["Zn", "3a", 0, 0, 0], ["As", "6c", 0, 0, 0.0854]], "relaxed_in": "r²SCAN+rVV10", "starting_structure": "a measured one from the Crystallography Open Database"}, "ground_state": {"method": "r²SCAN+rVV10", "program": "our DFT code", "energy_above_hull_meV_per_atom": 0, "magnetic_order": "none"}, "notes_on_the_results": {"notes": ["VASP then ran HSE06 on five of the defect's structures and on the perfect cell, with the atoms held. Those are the states that were stable in r²SCAN or might become so, and the hybrid hasn't tested any other charge. The valence-band top is the perfect cell's highest level, moved by r²SCAN's step from its k-point to the true top, and the gap of 1.4 eV is HSE06's by our DFT code.", "As the Fermi level rises through the gap, the defect's charge goes from +2 to +1, then 0. (+2/+1) lies 0.52 eV above the valence-band top and 0.91 eV below the conduction-band bottom. (+1/0) lies 1.27 eV above the valence-band top and 0.16 eV below the conduction-band bottom. No negative state was found to be stable in the gap (though the crossing (0/−1) lies only 0.04 eV inside the conduction band).", "Counting from the valence-band top, the study from r²SCAN+rVV10's energies, in the same gap, has (+2/+1) at 0.45 eV; (+1/0) at 1.09 eV.", "At a charge of 0, with one unpaired electron and 75% of the atoms' spin on two As, it has 3 As at 3.24 to 3.85 Å, 2 Zn at 3.50 to 3.59 Å and 4 K at 3.54 to 3.81 Å, where Zn had 2 As at 2.28 Å and 3 K at 3.54 Å, and lies 2.8 Å off the site, and one K atom has moved 2.6 Å away from the defect's site. At a charge of +1, it has 4 As at 3.29 to 3.64 Å, 2 Zn at 3.41 Å and 5 K at 3.55 to 3.99 Å, where Zn had 2 As at 2.28 Å and 3 K at 3.54 Å, and lies 3.2 Å off the site, and one K atom has moved 3.0 Å away from the defect's site, and two As have formed a bond of 2.66 Å. At a charge of +2, with one unpaired electron and 78% of the atoms' spin on two As, it has 4 As at 3.36 to 3.56 Å, 2 Zn at 3.39 Å and 4 K at 3.61 to 3.90 Å, where Zn had 2 As at 2.28 Å and 3 K at 3.54 Å, and lies 3.3 Å off the site, and one K atom has moved 3.2 Å away from the defect's site, and two As have formed a bond of 2.44 Å.", "Not every starting structure settled in the search for a distortion that traps an electron at a charge of +1, so a lower state at a charge of 0 may have been missed.", "At a charge of 0, +1 and +2 it has moved so far that it is really an interstitial beside a vacancy. This K has no valence electron left to give once the defect's charge is −1, so at +1 the further holes are on the host's atoms. Only the nearest neighbours are listed, so longer bonds may be left out."], "on_the_method": {"known_error": "This sort of defect wasn't checked systematically, but donors' levels deeper than 0.1 eV were 0.3 eV from measured ones on average, and anion vacancies' 0.5 eV."}}, "run_times": {"this_property": ["Our DFT code, r²SCAN single point, 2 runs (7 atoms): 5 s (32 k-points) and 8 s (196 k-points) on 4 vCPUs (AMD EPYC).", "Our DFT code, r²SCAN single point with band energies, 3 runs (7 atoms, 32 k-points): from 6 s (bands at 12 k-points) to 10 s (bands at 47 k-points) on 4 vCPUs (AMD EPYC), summing to 23 s.", "Our DFT code, HSE06 single point (7 atoms, 64 k-points): 46 s on 16 vCPUs (AMD EPYC).", "Our DFT code, r²SCAN single point with band energies (7 atoms, 108 k-points, bands at 4 k-points): 6 s on 4 vCPUs (AMD EPYC).", "Our DFT code, r²SCAN DFPT Γ-point phonons, permittivity and Born charges with their ground state (7 atoms, 108 k-points, further k-points of its own for the field's response): 30 s on 16 vCPUs (AMD EPYC).", "pydefect, finite-size charge corrections, 22 runs: 2 to 4 s each on 4 vCPUs, summing to 59 s.", "Its runs, timed or not, include those on the perfect crystal, and the semilocal search for the defect's structures."]}}